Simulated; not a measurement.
{"formula": "Pt5Cu2Ga", "space_group": "Pbam", "property": "optical response and colour of a metal", "method": {"name": "r²SCAN", "program": "dft", "known_error": "In our tests on 21 metals, its reflectance near 633 nm missed the measured one by 4 percentage points in the median, but by 19 to 28 in copper, TiN and AuAl₂, and in an earlier test by 38 in VN."}, "notes": ["The spectrum is that of independent particles, without local fields or spin–orbit coupling. The free electrons' damping isn't calculated, but taken as 0.1 eV. The transitions between bands are smeared by 0.1 eV, and their lifetimes, which would smooth peaks and dips, are left out.", "A reflectance is a flat surface's at normal incidence, and the colour is that of its mirror reflection in daylight. They and ε are means over polarisations. The film is free-standing and has that mean ε, and the sunlight is AM1.5G. The sphere is far smaller than the wavelength, and a value for a range is a mean over photon energy.", "r²SCAN puts the filled d bands of Cu too high, so any transitions from them begin too low, in a true metal by some tenths of an eV.", "The lowest plasmon is taken as the first energy at which ε₁ rises through zero with an ε₂ under 2, or under 5 if that zero is sharp. The strongest peak of energy loss can lie far higher. Over 8 eV ε₁ often grazes zero, so the plasmon can be many eV wide, and another zero could have counted. Its energy hasn't been tested against measurement."], "structure": {"cell": {"a": 5.396, "b": 10.693, "c": 3.942}, "sites": [["Pt", "2a", 0, 0, 0], ["Pt", "4g", 0.0391, 0.2579, 0], ["Pt", "4h", 0.2143, 0.6125, 0.5], ["Cu", "4h", 0.2094, 0.8659, 0.5], ["Ga", "2c", 0, 0.5, 0]], "relaxed_in": "r²SCAN", "starting_structure": "a calculated one from the Alexandria database"}, "values": {"unscreened_plasma_energy_of_free_electrons_eV": 4.14, "least_unscreened_plasma_energy_over_polarisations_eV": 3.42, "polarisation_of_plasmon_and_onset": "along a", "lowest_plasmon_eV": 21.5, "interband_onset_eV": null, "reflectance_percent": {"450 nm": 60, "550 nm": 65, "633 nm": 68, "650 nm": 69}, "permittivity_at_633_nm": {"ε1": -13, "ε2": 20}, "interband_ε2": {"0.5 eV": 120, "0.75 eV": 90, "1 eV": 64, "1.25 eV": 43, "1.5 eV": 33, "2 eV": 20, "3 eV": 11, "5 eV": 5.9}, "plasmonic_quality_−ε1/ε2_at_633_nm": 0.62, "colour_CIELAB": {"L*": 84, "a*": 0, "b*": 4, "C*": 4}, "sunlight_absorbed_by_an_opaque_piece_percent": 30, "daylight_through_a_10_nm_film_percent": 22, "width_of_hyperbolic_range_eV": 0.0, "absorption_of_a_small_sphere_in_water_um2_per_um3": {"400 to 700 nm": 17, "700 to 1350 nm": 3.2}, "mean_interband_ε2_from_800_to_2500_nm": 67}, "ground_state": {"method": "r²SCAN", "program": "dft", "energy_above_hull_meV_per_atom": 16, "magnetic_order": "none"}, "notes_on_the_results": {"notes": ["The free electrons' plasma energy is 4.14 eV (4.5 along a, 4.4 along b and 3.4 along c). The plasmon is given for light polarised along a, where the crystal conducts best. That polarisation's ε₁ first rises through zero at 5.38 eV, but with an ε₂ of 5.3 that is too damped to count as a plasmon. The lowest zero that is sharp, or has little loss, is the plasmon at 21.50 eV.", "For light polarised along a, the ε₂ of the transitions between bands is already over 1 at 0.3 eV, the lowest energy that is looked at, so no onset is given. A clear window, in which it stays under 1 just above the plasmon, is looked for only where the plasmon lies under 5 eV.", "At 633 nm, depending on the polarisation, it reflects 68% along a, 69% along b and 67% along c, a contrast of 2 points.", "The absorption of a small sphere of it in water has no strong, clear peak between 0.5 and 5 eV, but rises to 75 μm² per μm³ by 5 eV. The sphere's plasmon needs ε₁ near −3.5 and a small ε₂.", "From 7.55 eV to 7.93 eV, ε₁ is negative for one polarisation and positive for another, and that is the widest of several such stretches. But to count as hyperbolic it has to be larger in size than ε₂ in both, and no such range is 0.05 eV wide. Within that stretch it comes nearest at 7.72 eV, where ε is −0.08 + 5.0i along a, −0.01 + 5.3i along b and 0.39 + 4.9i along c."]}, "run_times": {"this_property": ["r²SCAN single point with independent-particle optics (16 atoms, 252 k-points, 126-point k-mesh for the optics, 264 bands, k·p interpolation between the k-points): 8.0 min on 4 vCPUs (Intel Xeon)."]}}